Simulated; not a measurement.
{"formula": "C14H20O3", "space_group": "P-1", "property": "relaxed structure and formation energy", "method": {"name": "r²SCAN+rVV10", "program": "dft", "known_error": "On molecular and organic crystals with hydrogen in our tests, none with a Hubbard U, it put 14 formation energies 0.1 eV per atom below their measured enthalpies, and made volumes 5% too small, on average. Its competing phases and elements may have used any of our builds. Put on one zero, their energies agreed within 0.13 meV per atom in nine of ten, but about one magnetic run in fifty ended in another state."}, "notes": ["The hull is built from a list of measured and predicted phases of these elements, in the same method. Most of those were relaxed by a learned potential and then loosely by DFT, which in a few left the potential's cell as it was.", "The formation energy leaves out zero-point energy, which matters with so much hydrogen.", "The cohesive energy is relative to free atoms, and not to free molecules.", "An organic compound can lie far above the hull and still keep, since its bonds change only over high barriers.", "The groups are judged by their atoms' distances, and leave out bonds to metals.", "A label such as C1 counts that element's sites, in the structure's order.", "The formation energy is relative to graphite, H₂ molecules and O₂ molecules.", "Our list of phases has no other structure of this formula, so none was compared.", "In a crystal of molecules, the gap in r²SCAN+rVV10 was typically 35 to 45% narrower than by G₀W₀ in our tests."], "caution": "Some of these results are doubtful; see the notes after them.", "values": {"formation_energy_eV_per_atom": -0.207, "energy_above_hull_meV_per_atom": 174, "cohesive_energy_eV_per_atom": 4.62, "band_gap_eV": 3.95, "gap_is_direct": true, "least_direct_gap_eV": 3.95, "density_g_per_cm3": 1.31, "volume_Å3_per_atom": 8.09, "magnetic_order": "none", "covalent_groups_of_non_metals_per_formula_unit": {"C14H20O3": 1}, "dimensions_of_bonding": 0, "is_polar": false, "nearest_neighbours_Å": {"C–H": 1.08, "C–O": 1.21, "C–C": 1.33}, "neighbours": {"C1 and C10": "3 H at 1.09 Å and 1 C at 1.52 to 1.53 Å", "C2 and C6": "1 H at 1.10 Å and 3 C at 1.49 to 1.56 Å", "C3": "1 H at 1.11 Å, 1 O at 1.21 Å and 1 C at 1.49 Å (O–C–C 126°)", "C4": "4 C (2 at 1.52 and 2 at 1.53 Å)", "C5": "2 O at 1.42 and 1.43 Å and 2 C at 1.51 and 1.56 Å", "C7, C11 and C14": "2 H at 1.09 to 1.10 Å (106 to 109° apart) and 2 C at 1.49 to 1.55 Å (C–C–C 102 to 106°)", "C8 and C9": "2 H at 1.09 to 1.10 Å (108 to 109° apart), 1 O at 1.43 Å and 1 C at 1.52 to 1.53 Å (O–C–C 111 to 112°)", "C12": "1 H at 1.08 Å and 2 C at 1.33 and 1.51 Å (C–C–C 111°)", "C13": "3 C (1 at 1.33, 1 at 1.49 and 1 at 1.50 Å)", "H1, H2, H3, H4, H5, H6, H7, H8, H9, H10, H11, H12, H13, H14, H15, H16, H17, H18, H19 and H20": "1 C at 1.08 to 1.11 Å", "O1 and O2": "2 C at 1.42 to 1.43 Å (113 to 114° apart)", "O3": "1 C at 1.21 Å"}, "lowest_mixture_of_other_formulas": [{"formula": "CH4", "space_group": "I-43m", "share_of_atoms": 0.473, "formation_energy_eV_per_atom": -0.258, "structure_is_from": "the Materials Project"}, {"formula": "C", "share_of_atoms": 0.284}, {"formula": "H2O", "space_group": "R-3", "share_of_atoms": 0.243, "formation_energy_eV_per_atom": -1.067, "structure_is_from": "the Materials Project"}], "energy_above_that_mixture_meV_per_atom": 174}, "structure": {"cell": {"a": 7.052, "b": 10.132, "c": 9.792, "alpha": 108.56, "beta": 106.35, "gamma": 102.72}, "sites": [["C", "2i", -0.0136, 0.0499, 0.2687], ["C", "2i", 0.0943, 0.4514, 0.6992], ["C", "2i", 0.0975, 0.6623, 0.3191], ["C", "2i", 0.2201, 0.1333, 0.3658], ["C", "2i", 0.2299, 0.3746, 0.6238], ["C", "2i", 0.2422, 0.5607, 0.864], ["C", "2i", 0.2602, 0.7241, 0.921], ["C", "2i", 0.2739, 0.14, 0.5308], ["C", "2i", 0.2782, 0.2934, 0.383], ["C", "2i", 0.3494, 0.0572, 0.2889], ["C", "2i", 0.3817, 0.2897, 0.0104], ["C", "2i", 0.4529, 0.4696, 0.733], ["C", "2i", 0.4567, 0.5704, 0.8613], ["C", "2i", 0.4846, 0.8017, 0.0467], ["H", "2i", 0.0514, 0.9552, 0.8496], ["H", "2i", 0.0567, 0.0631, 0.7385], ["H", "2i", 0.1097, 0.8954, 0.6808], ["H", "2i", 0.0375, 0.5109, 0.6295], ["H", "2i", 0.1412, 0.7471, 0.9671], ["H", "2i", 0.1964, 0.7403, 0.4419], ["H", "2i", 0.2155, 0.52, 0.9507], ["H", "2i", 0.2173, 0.0298, 0.5292], ["H", "2i", 0.246, 0.7588, 0.8244], ["H", "2i", 0.222, 0.2992, 0.2699], ["H", "2i", 0.3104, 0.9423, 0.2763], ["H", "2i", 0.2759, 0.2336, 0.0531], ["H", "2i", 0.3165, 0.0556, 0.1721], ["H", "2i", 0.2827, 0.3088, 0.9157], ["H", "2i", 0.4449, 0.1875, 0.5962], ["H", "2i", 0.4498, 0.3483, 0.4362], ["H", "2i", 0.4123, 0.5406, 0.2956], ["H", "2i", 0.4813, 0.7974, 0.156], ["H", "2i", 0.5183, 0.1136, 0.3557], ["H", "2i", 0.4512, 0.082, 0.9317], ["O", "2i", 0.1724, 0.2259, 0.6114], ["O", "2i", 0.1811, 0.3746, 0.4727], ["O", "2i", 0.1498, 0.6724, 0.2143]], "relaxed_in": "r²SCAN+rVV10", "before_relaxation": {"source": "a measured one from the Crystallography Open Database", "space_group": "P-1", "cell": {"a": 7.686, "b": 10.286, "c": 10.406, "alpha": 109.63, "beta": 106.62, "gamma": 103.44}, "sites": [["C", "2i", 0.0011, 0.0493, 0.271], ["C", "2i", 0.0998, 0.4583, 0.6868], ["C", "2i", 0.1013, 0.6406, 0.3605], ["C", "2i", 0.2167, 0.135, 0.3741], ["C", "2i", 0.2219, 0.3776, 0.6186], ["C", "2i", 0.2274, 0.56, 0.8443], ["C", "2i", 0.2513, 0.7163, 0.9301], ["C", "2i", 0.2532, 0.1426, 0.5295], ["C", "2i", 0.2764, 0.2954, 0.3949], ["C", "2i", 0.3438, 0.0609, 0.3103], ["C", "2i", 0.4195, 0.2923, 0.0125], ["C", "2i", 0.4282, 0.4732, 0.7309], ["C", "2i", 0.43, 0.5718, 0.8508], ["C", "2i", 0.4583, 0.7922, 0.0445], ["H", "2i", 0.0199, 0.9521, 0.825], ["H", "2i", 0.0352, 0.0504, 0.7388], ["H", "2i", 0.0768, 0.9032, 0.6879], ["H", "2i", 0.0845, 0.5249, 0.6392], ["H", "2i", 0.1603, 0.7196, 0.9782], ["H", "2i", 0.1669, 0.7025, 0.4617], ["H", "2i", 0.2007, 0.5068, 0.9031], ["H", "2i", 0.2046, 0.043, 0.5212], ["H", "2i", 0.2277, 0.7645, 0.8647], ["H", "2i", 0.2419, 0.2966, 0.2982], ["H", "2i", 0.3031, 0.9594, 0.2949], ["H", "2i", 0.3282, 0.2336, 0.0377], ["H", "2i", 0.3301, 0.065, 0.2173], ["H", "2i", 0.3479, 0.3195, 0.939], ["H", "2i", 0.3924, 0.185, 0.5889], ["H", "2i", 0.4167, 0.3437, 0.4479], ["H", "2i", 0.4606, 0.5366, 0.2834], ["H", "2i", 0.463, 0.7921, 0.1386], ["H", "2i", 0.4777, 0.112, 0.3789], ["H", "2i", 0.491, 0.1059, 0.9404], ["O", "2i", 0.1602, 0.2299, 0.6031], ["O", "2i", 0.1842, 0.3765, 0.4758], ["O", "2i", 0.1881, 0.6514, 0.2884]]}}, "measured": ["Measured at an unlisted temperature: a = 7.686 Å, b = 10.286 Å, c = 10.406 Å, α = 109.63°, β = 106.62° and γ = 103.44° (Journal of the American Chemical Society, 2010; COD 4102603). The relaxed volume is 13.5% smaller. In the measured cell, the relaxed fractional coordinates put the farthest atom 0.86 Å from its measured place. One C atom's nearest O in the measured crystal lies at 1.15 Å, and in the relaxed one those two lie 1.21 Å apart. Either the calculation or the measurement may be at fault, since published coordinates are often much less sure than the cell."], "notes_on_the_results": {"notes": ["DFT reaches this structure both by itself and after a learned potential has taken the relaxation's first steps. No distortion of lower symmetry was looked for, except any that an order of spins or orbitals brings, so the crystal may be unstable against one.", "The crystal's relaxation moved far from the starting structure.", "Its volume ends 13% smaller and its cell's a ends 8% shorter than in the measured structure from which it began. The calculation leaves out thermal and zero-point expansion.", "The strongest bonds, judged by their lengths, form separate C₁₄H₂₀O₃ groups, and the shortest contact between those is H–H at 2.18 Å. Between atoms other than H it is C–O at 3.34 Å.", "No moments survive from a start with parallel spins.", "The band gap is direct, at the zone-boundary point k = (0, 0.5, −0.5). The conduction bands are as low at Γ, to within 0.01 eV. Here k is in the reciprocal axes of the conventional cell."]}, "run_times": {"relaxation_and_ground_state": ["The learned potential PET-MAD, first guess at the structure, which DFT may not use (74 atoms): 83 s on 4 vCPUs (AMD EPYC).", "r²SCAN+rVV10 single point, 2 runs (74 atoms, 18 k-points, spin-polarised): 16 to 17 s each on 16 vCPUs (AMD EPYC).", "r²SCAN+rVV10 relaxation, 5 runs (74 atoms): from 12 s (24 k-points, 2 steps) to 43 s (18 k-points, 20 steps) on 16 vCPUs (AMD EPYC), summing to 2.0 min.", "r²SCAN+rVV10 single point with band energies, 2 runs (74 atoms, 24 k-points): 11 s (bands at 15 k-points) and 28 s (bands at 76 k-points) on 16 vCPUs (AMD EPYC).", "Together these used 57 vCPU-minutes."]}}